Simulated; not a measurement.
{"formula": "Co(VO)2(PO4)2·4H2O", "space_group": "P-1", "property": "effective masses", "method": {"name": "r²SCAN+U without spin–orbit coupling or phonons, as the bare bands' conductivity masses, averaged over each edge's carriers at 300 K", "program": "The DFT code and BoltzTraP2 26.3.1"}, "notes": ["A carrier's mass is the harmonic mean over directions.", "The distance to the next band is the least at one k-point, among the states within 0.1 eV of the edge.", "The moments are held in their order, which a real crystal may have lost at 300 K. Another order, even of nearly the same energy, can halve or double a heavy mass.", "Values are capped at 50 mₑ. A heavier mass is only rough, and the interpolation's noise can make it far too light.", "These masses can depend strongly on the U, and with the same U two codes differed by a quarter in one of our tests. Real carriers in such a crystal may hop as small polarons, which are left out.", "The remaining notes are on the crystal's structure and ground state.", "The crystal's structure is within 0.1 Å of space group I4/m.", "In our tests on oxides, the gap in r²SCAN with a U missed measured ones by 0.5 eV on average, and was about as often too wide as too narrow.", "r²SCAN+U can choose the wrong magnetic order, or give one to a crystal that really has none.", "With a U, an order of the d orbitals can distort a crystal far more than it really does."], "caution": "Some of these results are doubtful; see the notes after them.", "values": {"electron_mass_mₑ": 32, "electron_masses_by_direction_mₑ": {"at 3° from the normal to the ab plane": 19, "at 3° from [110]": 26, "along [1−10]": "over 50"}, "electron_density_of_states_mass_mₑ": 16, "effective_density_of_conduction_states_at_300_K_per_cm3": 1.6e+21, "distance_to_the_next_conduction_band_of_its_spin_eV": 0.0, "hole_mass_mₑ": 34, "hole_masses_by_direction_mₑ": {"at 6° from [1−10]": 24, "at 7° from [110]": 35, "at 4° from the normal to the ab plane": "over 50"}, "hole_density_of_states_mass_mₑ": 16, "effective_density_of_valence_states_at_300_K_per_cm3": 1.6e+21, "distance_to_the_next_valence_band_of_its_spin_eV": 0.0}, "structure": {"cell": {"a": 6.252, "b": 6.252, "c": 7.977, "alpha": 112.9, "beta": 112.57, "gamma": 90.01}, "sites": [["Co", "1a", 0, 0, 0], ["V", "2i", 0.2756, 0.2764, 0.5533], ["H", "2i", 0.1179, 0.3042, 0.885], ["H", "2i", 0.2428, 0.4178, 0.1232], ["H", "2i", 0.2983, 0.7601, 0.8815], ["H", "2i", 0.4193, 0.8827, 0.1199], ["P", "2i", 0.2501, 0.7498, 0.5001], ["O", "2i", 0.0137, 0.2968, 0.6372], ["O", "2i", 0.1581, 0.1575, 0.3138], ["O", "2i", 0.1917, 0.2702, 0.002], ["O", "2i", 0.2698, 0.8097, 0.0023], ["O", "2i", 0.2952, 0.6211, 0.6372], ["O", "2i", 0.3387, 0.0147, 0.6367], ["O", "2i", 0.3806, 0.6598, 0.3637]], "relaxed_in": "r²SCAN+U (U = 2.3 eV on Co and 1 eV on V)", "starting_structure": "a measured one from the Crystallography Open Database"}, "ground_state": {"method": "r²SCAN+U", "program": "dft", "energy_above_hull_meV_per_atom": 0, "magnetic_order": "antiferromagnetic", "kind_of_order_is_decided_in_this_method": false}, "notes_on_the_results": {"notes": ["Electrons: 19.4 mₑ at 3° from the normal to the ab plane, 25.9 at 3° from [110] and 310 along [1−10], with a harmonic mean of 32.1. Their density-of-states mass, with all bands and valleys, is 16.1 mₑ. At the edge's own wavevector, the next band of its spin lies 0.06 eV higher. Among the states within 0.1 eV of the edge, that vertical distance falls to zero.", "Holes: 24.1 mₑ at 6° from [1−10], 34.9 at 7° from [110] and 57 at 4° from the normal to the ab plane, with a harmonic mean of 34.2. Their density-of-states mass, with all bands and valleys, is 15.9 mₑ. At the edge's own wavevector, the next band of its spin lies 0.10 eV lower. Among the states within 0.1 eV of the edge, that vertical distance falls to zero.", "The gap of these bands, 2.40 eV, is well under HSE06's, 4.09, but HSE06 can overstate the gaps of such compounds, so either may be the nearer.", "The magnetic cell is twice as large as the crystal's primitive cell. That folds the bands, so the next band can be the same one, brought from another wavevector.", "The interpolation failed our checks on a uniform k-mesh of 120 points, so these masses are from one of 320, with any finer points near the band edges.", "The remaining notes are on the crystal's structure and ground state.", "The crystal's relaxation began in space group I4/m with 27 atoms in the primitive cell, and didn't keep that symmetry.", "The magnetic order is undecided, since the lowest states are too close to rank with confidence.", "The gap depends on the order: in r²SCAN+U and on the same k-points, another state, with a net moment of 5.0 μB per formula unit, has a gap that is 0.21 eV narrower."], "on_the_method": {"known_error": "We have no test on magnets or on bands as narrow as its electrons' and holes', whose masses depend strongly on the functional and the U, and whose real carriers often hop as small polarons."}}, "run_times": {"this_property": ["r²SCAN+U single point with band energies, 10 runs (54 atoms, 120 k-points, spin-polarised): from 1.8 min (bands at 61 k-points) to 5.1 min (bands at 320 k-points) on 16 vCPUs (AMD EPYC), summing to 33 min.", "BoltzTraP2, band interpolation and Boltzmann transport, 2 runs (54 atoms, 12 bands): 4 s (172 irreducible k-points) and 22 s (787 irreducible k-points) on 4 vCPUs (Intel Xeon).", "Together these used 8.9 vCPU-hours."]}}